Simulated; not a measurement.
{"formula": "K2ScCrS4", "space_group": "P2/m", "property": "band gap", "method": {"name": "HSE06, without phonons or spin–orbit coupling", "program": "dft", "known_error": "In our tests on 44 magnetic insulators of 3d metals, HSE06 missed the measured gap, mostly an edge of absorption, by 0.7 eV on average, and was usually too wide."}, "notes": ["Whether the gap is direct is judged in the zone of the magnetic cell, which is twice as large as the crystal's primitive cell and folds its bands.", "HSE06 can open a false gap in a magnetic chalcogenide, pnictide or intermetallic compound of V, Cr, Fe, Co or Ni that is really a metal, or make a real gap far too wide: in one of our tests three times the measured one.", "The remaining notes are on the crystal's structure and ground state.", "r²SCAN can choose the wrong magnetic order, or give one to a crystal that really has none."], "values": {"band_gap_eV": 2.47, "gap_type": "indirect", "least_direct_gap_eV": 2.62}, "structure": {"cell": {"a": 6.451, "b": 3.739, "c": 7.528, "beta": 106.79}, "sites": [["K", "1a", 0, 0, 0], ["K", "1e", 0.5, 0.5, 0], ["Sc", "1f", 0, 0.5, 0.5], ["Cr", "1g", 0.5, 0, 0.5], ["S", "2m", 0.2418, 0, 0.6901], ["S", "2n", 0.2848, 0.5, 0.3172]], "relaxed_in": "r²SCAN", "starting_structure": "a calculated one from the Alexandria database"}, "ground_state": {"method": "r²SCAN", "program": "dft", "energy_above_hull_meV_per_atom": 26, "band_gap_eV": 1.81, "magnetic_order": "antiferromagnetic"}, "run_times": {"this_property": ["HSE06 single point with band energies (16 atoms, 30 k-points, bands at 8 k-points, spin-polarised): 98 s on 16 vCPUs (Intel Xeon)."]}}